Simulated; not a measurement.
{"material": "amorphous SiO₂/largely crystalline HfO₂ with an oxide layer of 75% Al and 25% Sr", "family": "dipole layers between amorphous silica and largely crystalline hafnia", "design": {"dopant": "Al", "codopant": "Sr", "share": 25}, "added_cations_1e14_per_cm2": {"Al": 5.44, "Sr": 1.81}, "method": "Learned potentials made this structure. NEP89 quenched the two films, and PET-MAD relaxed them, and then, with every mass set to 25 u, melted the middle of the stack at 5000 K, held it at 3200 K for 4.5 ps, cooled it to 1400 K in 9 ps and then to 100 K, and relaxed it. r²SCAN at 500 eV (PAW, Γ point, dipole correction) then relaxed it for up to 12 steps, towards 0.12 eV/Å. Atoms tagged 0 stayed where the potentials put them, and those tagged 2 moved as one body. The undoped stacks' and crystalline oxides' values were calculated beforehand in the DFT code, with the same PAW files. A threshold shift is the vacuum step of a blank, which is the same stack with a layer of HfO₂, less this stack's.", "check_against_measurements": "This method missed its check: for six elements, differences between mean shifts were 0.32 V off, where 0.25 was allowed and predicting no change gives 0.44. That supports a large change's direction, and not its size. The other quantities are unchecked. Measured with Al alone, in other stacks: +40 mV for each 10¹⁴/cm² (Suarez-Segovia et al., IEEE Electron Device Letters), and +0.12 V for 0.56 nm of its oxide (Zheng et al., IEEE Transactions on Electron Devices, 2022). Measured with Sr alone, in other stacks: the most negative of five caps of unknown dose (Kirsch et al., Applied Physics Letters, 2008), whose shifts were 0.25 to 0.6 V in size (Sivasubramani et al., VLSI Symposium 2007).", "limits": "There is no silicon channel, gate metal or fixed charge, and the layer was put at the interface by hand. The potentials have no explicit long-range electrostatics. PET-MAD's energies favour large dipoles more than r²SCAN's do, so it probably exaggerates differences between layers. The slab's free faces can set its gap. The melt's height is fixed by an assumed volume for each oxide, which the added thickness mostly repeats.", "note": "This is one small glass. Its step scatters from glass to glass by 0.6 to 1.2 V, depending on the layer, so only the mean of many is a prediction. A state's shares are as the DFT code divides it among the atoms, and another division would give other shares.", "zero_of_the_shifts": "The blank only adds HfO₂ to HfO₂, which should shift nothing, yet its vacuum step lies 0.26 ± 0.05 V from that of the stack with no layer, for an unknown cause. So the zero of these shifts is unsure by about that much, and those from the blank were mostly more negative than the measured ones. This layer's mean shift is negative from the blank and positive from the stack with no layer, so the calculation doesn't show which way it moves a threshold.", "threshold_shift_of_all_cells_V": {"mean": -0.218, "standard_error": 0.081, "cells": 128, "mean_from_the_stack_with_no_layer": 0.046}, "r2SCAN": {"vacuum_step_hafnia_less_silica_eV": -0.507, "slab_gap_eV": 4.182, "highest_filled_state_shares": {"Si": 0.0, "O": 0.96, "Hf": 0.04, "Sr": 0.0, "Al": 0.0}, "lowest_empty_state_shares": {"Si": 0.04, "O": 0.55, "Hf": 0.35, "Sr": 0.03, "Al": 0.04}, "threshold_shift_V": -1.585, "largest_force_left_eV_per_angstrom": 0.076, "dopants": {"Al": {"effective_coordination_number": 4.34, "oxygen_bond_angstrom": 1.817, "share_of_its_oxygens_on_Si": 0.4, "share_of_its_oxygens_on_Hf": 0.64}, "Sr": {"effective_coordination_number": 5.16, "oxygen_bond_angstrom": 2.603, "share_of_its_oxygens_on_Si": 0.4, "share_of_its_oxygens_on_Hf": 0.6}}, "Si_O_Si_bridges": 43, "oxygens_on_one_Si": 10, "O_O_bonds": 0}, "structure_from_the_learned_potentials": {"cell_angstrom": [10.5, 10.5, 29.0], "elements": "Si O Si Si Si O O O O Si O O Si O O O O O Si O O Si O O Si Si O Si O Si O O O O Si O O Si O Si O O O Si Si O Si Si Si O Si O O O Si O O O O O O O O Si O O O O O Si O O O Hf Hf Hf Hf Hf Hf O Hf O Hf O O O O O Hf Hf O O O O Hf O O O Hf O O O O O Hf O O O O Hf Hf Hf Hf O O O O O O O O Hf O Hf O O O Hf O O O O Hf O O O O Hf O Hf O O Hf O Sr Al Al O O Al O Al O Sr O O O O O Al O Al O", "tags": "1111011000111011111000110010011000100100011110010011110001100100001101111212212111112121222112222111121212112122121122111121122111221122222212221111111111111111111", "positions_angstrom": [[9.211, 8.386, 12.319], [9.437, 10.012, 12.288], [5.386, 8.751, 11.012], [2.155, 7.072, 9.723], [8.864, 7.868, 6.59], [0.473, 3.376, 14.557], [1.202, 5.762, 9.986], [5.533, 2.681, 6.927], [7.373, 4.471, 6.287], [2.384, 2.802, 9.143], [3.335, 0.45, 15.067], [9.399, 4.336, 10.517], [5.391, 5.853, 11.8], [10.433, 10.126, 8.818], [4.222, 9.725, 10.424], [8.937, 1.151, 10.13], [8.783, 7.978, 10.799], [3.253, 1.694, 9.958], [7.777, 7.527, 9.606], [9.747, 3.645, 5.638], [7.304, 3.575, 8.731], [9.928, 2.061, 6.018], [6.893, 5.928, 12.373], [2.014, 9.363, 13.406], [4.35, 5.27, 9.047], [6.373, 3.944, 7.438], [2.207, 7.799, 11.189], [0.784, 9.171, 7.806], [3.167, 4.187, 8.928], [0.523, 4.454, 10.654], [0.929, 4.326, 12.205], [6.188, 0.344, 5.908], [8.029, 0.079, 7.754], [1.421, 7.861, 8.491], [0.95, 2.934, 13.079], [2.064, 2.247, 7.679], [4.922, 0.519, 8.261], [6.227, 0.818, 12.015], [10.311, 8.581, 6.669], [8.949, 4.845, 6.42], [3.718, 6.763, 9.127], [4.847, 7.416, 11.747], [8.176, 8.096, 13.55], [8.447, 4.632, 9.248], [4.508, 0.701, 9.782], [1.906, 10.106, 7.123], [2.13, 1.106, 6.546], [9.193, 1.014, 11.731], [5.07, 1.144, 6.761], [5.334, 5.141, 7.778], [1.893, 10.08, 14.901], [6.236, 9.693, 12.06], [5.829, 1.294, 10.524], [7.606, 5.935, 9.653], [7.746, 10.481, 6.148], [3.649, 1.097, 5.963], [9.071, 6.394, 5.915], [5.167, 5.039, 10.428], [5.221, 1.507, 13.028], [9.815, 1.931, 7.647], [0.899, 1.515, 5.548], [1.646, 8.93, 15.974], [9.45, 4.824, 7.977], [9.256, 0.728, 8.586], [8.181, 7.773, 8.075], [7.981, 8.925, 5.708], [4.598, 5.078, 12.969], [7.717, 1.436, 12.406], [8.751, 1.072, 5.431], [1.727, 7.881, 12.775], [6.37, 8.282, 9.825], [1.033, 3.102, 9.923], [10.134, 6.859, 17.878], [6.954, 9.158, 23.14], [5.532, 8.057, 17.05], [8.704, 6.574, 22.041], [5.202, 1.322, 22.038], [1.529, 5.204, 15.705], [5.202, 6.572, 22.042], [5.425, 7.175, 14.747], [8.692, 5.682, 16.483], [7.603, 7.337, 16.893], [8.176, 2.646, 17.78], [1.407, 3.511, 16.756], [1.701, 10.453, 23.509], [3.369, 4.477, 18.475], [10.457, 5.166, 21.562], [1.714, 6.375, 19.827], [10.454, 9.161, 23.141], [1.702, 6.572, 22.045], [10.45, 10.415, 21.557], [1.902, 0.988, 19.833], [4.0, 2.195, 17.668], [3.451, 10.41, 21.554], [10.453, 3.909, 23.143], [6.954, 2.435, 21.751], [1.701, 2.759, 23.566], [5.095, 0.526, 19.906], [8.57, 7.986, 18.66], [6.728, 3.906, 17.164], [8.76, 6.474, 19.949], [8.704, 8.01, 23.568], [4.931, 2.566, 15.304], [5.202, 10.451, 23.511], [6.992, 0.107, 19.46], [10.454, 7.691, 21.751], [8.618, 1.523, 19.525], [9.267, 4.369, 17.952], [8.701, 10.452, 23.515], [3.454, 9.66, 19.485], [8.704, 1.323, 22.04], [3.453, 9.158, 23.139], [0.072, 0.059, 19.155], [1.703, 8.012, 23.569], [4.17, 9.768, 17.575], [4.024, 7.78, 19.135], [6.955, 10.408, 21.555], [3.452, 7.685, 21.753], [8.819, 9.541, 19.834], [0.897, 3.667, 19.591], [10.274, 6.007, 15.413], [4.705, 4.114, 16.963], [10.452, 2.443, 21.748], [2.129, 2.671, 18.528], [9.847, 9.316, 17.535], [6.954, 7.685, 21.752], [8.7, 5.201, 23.512], [5.011, 0.757, 16.538], [6.726, 1.142, 17.677], [0.676, 0.662, 15.005], [5.203, 2.759, 23.565], [3.449, 5.158, 21.559], [0.009, 5.388, 19.458], [3.551, 4.933, 15.403], [6.95, 5.159, 21.557], [3.452, 2.436, 21.751], [5.201, 5.2, 23.515], [3.452, 3.907, 23.142], [8.704, 2.76, 23.568], [1.7, 1.324, 22.037], [6.626, 8.805, 18.641], [5.203, 8.01, 23.565], [6.953, 3.907, 23.14], [1.703, 5.202, 23.522], [8.648, 9.984, 15.453], [0.314, 2.146, 15.979], [3.833, 1.852, 14.038], [6.156, 9.702, 15.881], [1.529, 9.111, 18.846], [3.144, 6.274, 18.606], [8.991, 2.064, 16.088], [7.01, 6.801, 13.943], [10.326, 1.963, 12.347], [6.774, 3.514, 13.773], [2.42, 6.764, 13.777], [0.11, 7.672, 12.706], [0.542, 1.423, 17.711], [2.446, 2.355, 13.158], [4.887, 6.172, 17.362], [4.049, 6.171, 14.237], [7.601, 5.421, 14.865], [0.942, 8.123, 17.376], [2.031, 6.575, 17.152]]}, "structure_after_r2SCAN": {"cell_angstrom": [10.5, 10.5, 29.0], "elements": "Si O Si Si Si O O O O Si O O Si O O O O O Si O O Si O O Si Si O Si O Si O O O O Si O O Si O Si O O O Si Si O Si Si Si O Si O O O Si O O O O O O O O Si O O O O O Si O O O Hf Hf Hf Hf Hf Hf O Hf O Hf O O O O O Hf Hf O O O O Hf O O O Hf O O O O O Hf O O O O Hf Hf Hf Hf O O O O O O O O Hf O Hf O O O Hf O O O O Hf O O O O Hf O Hf O O Hf O Sr Al Al O O Al O Al O Sr O O O O O Al O Al O", "tags": "1111011000111011111000110010011000100100011110010011110001100100001101111212212111112121222112222111121212112122121122111121122111221122222212221111111111111111111", "positions_angstrom": [[9.152, 8.389, 12.305], [9.398, 10.013, 12.282], [5.351, 8.746, 10.989], [2.156, 7.076, 9.716], [8.864, 7.868, 6.59], [0.268, 3.452, 14.436], [1.194, 5.773, 9.944], [5.533, 2.681, 6.927], [7.373, 4.471, 6.287], [2.384, 2.802, 9.143], [3.191, 0.507, 14.998], [9.39, 4.352, 10.501], [5.355, 5.842, 11.784], [10.433, 10.126, 8.818], [4.19, 9.725, 10.402], [8.894, 1.141, 10.116], [8.731, 8.001, 10.782], [3.228, 1.683, 9.956], [7.738, 7.532, 9.594], [9.747, 3.645, 5.638], [7.304, 3.575, 8.731], [9.928, 2.061, 6.018], [6.852, 5.973, 12.326], [1.882, 9.436, 13.333], [4.35, 5.27, 9.047], [6.373, 3.944, 7.438], [2.173, 7.82, 11.17], [0.784, 9.171, 7.806], [3.167, 4.187, 8.928], [0.512, 4.474, 10.612], [0.914, 4.372, 12.16], [6.188, 0.344, 5.908], [8.029, 0.079, 7.754], [1.421, 7.861, 8.491], [0.868, 2.979, 13.02], [2.064, 2.247, 7.679], [4.922, 0.519, 8.261], [6.182, 0.826, 12.016], [10.311, 8.581, 6.669], [8.949, 4.845, 6.42], [3.718, 6.763, 9.127], [4.802, 7.412, 11.701], [8.114, 8.1, 13.535], [8.434, 4.642, 9.242], [4.488, 0.7, 9.778], [1.906, 10.106, 7.123], [2.13, 1.106, 6.546], [9.152, 1.007, 11.716], [5.07, 1.144, 6.761], [5.334, 5.141, 7.778], [1.743, 10.167, 14.82], [6.191, 9.698, 12.039], [5.791, 1.312, 10.53], [7.581, 5.94, 9.629], [7.746, 10.481, 6.148], [3.649, 1.097, 5.963], [9.071, 6.394, 5.915], [5.168, 5.023, 10.412], [5.189, 1.495, 13.052], [9.815, 1.931, 7.647], [0.899, 1.515, 5.548], [1.471, 9.004, 15.874], [9.45, 4.824, 7.977], [9.256, 0.728, 8.586], [8.181, 7.773, 8.075], [7.981, 8.925, 5.708], [4.5, 5.104, 12.918], [7.682, 1.413, 12.407], [8.751, 1.072, 5.431], [1.652, 7.928, 12.738], [6.334, 8.293, 9.791], [1.023, 3.112, 9.9], [9.965, 6.966, 17.746], [6.7, 9.292, 22.994], [5.379, 8.097, 16.888], [8.45, 6.708, 21.895], [4.947, 1.456, 21.892], [1.431, 5.291, 15.591], [4.947, 6.705, 21.896], [5.344, 7.18, 14.696], [8.658, 5.825, 16.363], [7.465, 7.449, 16.705], [8.066, 2.678, 17.678], [1.238, 3.556, 16.608], [1.446, 10.586, 23.363], [3.154, 4.531, 18.403], [10.202, 5.299, 21.416], [1.486, 6.489, 19.687], [10.199, 9.294, 22.994], [1.447, 6.706, 21.899], [10.195, 10.548, 21.41], [1.616, 1.108, 19.676], [3.77, 2.229, 17.601], [3.196, 10.543, 21.408], [10.199, 4.042, 22.996], [6.699, 2.569, 21.604], [1.446, 2.892, 23.42], [4.864, 0.575, 19.711], [8.361, 8.079, 18.524], [6.521, 3.846, 17.181], [8.529, 6.565, 19.791], [8.45, 8.143, 23.422], [4.809, 2.594, 15.286], [4.947, 10.584, 23.365], [6.77, 0.162, 19.337], [10.199, 7.824, 21.604], [8.38, 1.605, 19.47], [9.103, 4.451, 17.785], [8.446, 10.585, 23.369], [3.248, 9.675, 19.387], [8.449, 1.456, 21.894], [3.199, 9.292, 22.993], [-0.186, 0.163, 19.05], [1.448, 8.146, 23.423], [3.971, 9.735, 17.455], [3.84, 7.811, 19.124], [6.7, 10.542, 21.409], [3.197, 7.818, 21.607], [8.591, 9.61, 19.718], [0.697, 3.785, 19.482], [10.205, 6.133, 15.26], [4.536, 4.142, 16.935], [10.198, 2.576, 21.602], [1.89, 2.776, 18.408], [9.655, 9.408, 17.432], [6.699, 7.819, 21.605], [8.445, 5.334, 23.366], [4.815, 0.784, 16.511], [6.632, 1.135, 17.522], [0.54, 0.763, 14.948], [4.948, 2.892, 23.419], [3.194, 5.291, 21.413], [-0.198, 5.492, 19.337], [3.435, 4.96, 15.338], [6.696, 5.293, 21.411], [3.197, 2.569, 21.605], [4.946, 5.334, 23.368], [3.197, 4.041, 22.996], [8.45, 2.893, 23.422], [1.445, 1.458, 21.891], [6.427, 8.853, 18.504], [4.948, 8.143, 23.419], [6.698, 4.04, 22.994], [1.448, 5.335, 23.375], [8.412, 10.002, 15.369], [0.067, 2.255, 15.845], [3.76, 1.902, 13.99], [5.948, 9.762, 15.747], [1.326, 9.22, 18.728], [2.976, 6.337, 18.52], [8.707, 2.224, 15.818], [6.933, 6.795, 13.895], [10.29, 1.979, 12.271], [6.955, 3.266, 14.135], [2.348, 6.826, 13.752], [0.049, 7.666, 12.654], [0.048, 1.63, 17.629], [2.365, 2.42, 13.14], [4.69, 6.226, 17.301], [3.967, 6.182, 14.176], [7.509, 5.425, 14.831], [0.776, 8.215, 17.28], [1.873, 6.649, 17.054]]}, "run_times": ["melt and quench of 2 cells with the learned potential PET-MAD, 64 runs (163 atoms): 3,071 to 5,896 s each on 4 vCPUs (AMD EPYC, Intel Xeon).", "r²SCAN relaxation, 128 runs (163 atoms): 116 to 960 s each on 16 vCPUs (AMD EPYC, Intel Xeon).", "HSE06 single point, 4 runs (163 atoms): 497 to 855 s each on 16 vCPUs (AMD EPYC, Intel Xeon)."]}